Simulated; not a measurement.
{"formula": "AlAs", "space_group": "F-43m", "property": "a dopant's or impurity's charge states, levels and formation energy", "of": {"defect": "interstitial Ti"}, "series": ["Guests between the atoms in AlAs (F-43m)", "Ti between the atoms in different crystals"], "results": {"r²SCAN": {"method": {"name": "r²SCAN supercell at one k-point, searched from several starting structures in PBEsol, corrected for its size, and set against HSE06's band edges, with the energies of the states that are stable or nearly so from a larger supercell of 128 atoms", "program": "VASP 6.6.1 for the supercells and the alignment of the band edges, and our DFT code for the host's permittivities, gap in HSE06 and competing phases, with our own scripts for the search, the relaxations and the size correction", "known_error": "As it's run here, against 10 measured levels of interstitials (all in Si or Ge), this method was 0.08 eV off on average, or 7% of the gap (18% at worst), where guessing mid-gap is 27% off. Any that it didn't find in the gap (2) count as at its edge. That passed our mark. The tests of the method as it's run here weren't blind: the calculation, and our rules for which values count, were refined after results on those cases had been seen, though nothing was fitted to them. Formation energies were checked only for 8 interstitial 3d metals in Si, and were 0.43 eV (16%) from measured ones on average, and mostly too low.", "formation_energies": "They are VASP's, all lowered by 0.04 eV, which is our DFT code's difference from it on single points at a charge of +1, each with its own elements. That is because VASP's PAW files here are lighter."}, "values": {"host_band_gap_in_HSE06_eV": 2.09, "stable_charges": [2, 1, 0], "further_charges_may_be_stable": true, "transition_levels": [{"charges": "+2/+1", "above_valence_band_eV": 0.65, "below_conduction_band_eV": 1.44}, {"charges": "+1/0", "above_valence_band_eV": null, "below_conduction_band_eV": null}], "formation_energy_with_fermi_level_at_valence_band_top_eV": {"+4": 0.7, "+3": 0.69, "+2": 0.64, "+1": 1.28, "0": null}, "formation_energy_with_fermi_level_in_mid_gap_eV": 2.33, "growth_for_these_energies": {"favours_the_defect": "most", "chemical_potentials_from_elements_at_0_K_eV": {"Ti": -1.11}, "in_equilibrium_with": ["solid TiAl₃", "solid TiAs from the Materials Project"]}, "unpaired_electrons": {"+2": 2, "+1": 3}, "capture_of_a_carrier": {"charge_before": 2, "captures": "electron", "zero_phonon_line_eV": 1.44, "relaxation_energy_eV": 0.14, "mean_phonon_energy_meV": 41, "huang_rhys_factor": 3.5, "classical_barrier_to_nonradiative_capture_eV": 2.91, "emission_peak_if_radiative_eV": 1.3, "emission_width_at_300_K_eV": 0.22}}, "bader_charges": {"method": "Bader's partition of r²SCAN's density in our DFT code, on VASP's structures and spins, in units of e. They are usually much smaller than formal charges.", "by_the_cell's_charge": {"+2": {"guest": 1.15, "nearest_neighbours": [{"element": "Al", "count": 4, "mean_charge": 2.04, "in_the_perfect_crystal": 2.11}, {"element": "As", "count": 6, "mean_charge": -2.03, "in_the_perfect_crystal": -2.11}]}, "+1": {"guest": 0.9, "nearest_neighbours": [{"element": "Al", "count": 4, "mean_charge": 2.01, "in_the_perfect_crystal": 2.11}, {"element": "As", "count": 6, "mean_charge": -2.08, "in_the_perfect_crystal": -2.11}]}}}, "second_code": {"method": "Our DFT code repeated the stable states in r²SCAN as single points on VASP's structures and spins, with its own PAW files and its own energies of the elements. It then searched each for a lower electronic state, with the spin free and the atoms held. The structures, the band edges, any change in a larger supercell and any hydrogen-like estimate are taken from the first calculation, so those aren't checked.", "levels_above_valence_band": {"(+2/+1)": {"VASP_eV": 0.65, "dft_eV": 0.66, "difference_as_percent_of_the_gap": 0.5}}, "formation_energy_from_the_elements_in_mid_gap": {"VASP_eV": 1.26, "dft_eV": 1.22, "difference_as_percent": -3.5}, "search_by_charge": {"+2": "It found no state more than 0.05 eV lower.", "+1": "It found no state more than 0.05 eV lower."}}}, "HSE06": {"method": {"name": "HSE06 supercell at one k-point, with the atoms relaxed from where r²SCAN left them after a search in PBEsol, and corrected for its size, with r²SCAN's changes of energy in a larger supercell of 128 atoms", "program": "Our DFT code, after the semilocal runs in VASP 6.6.1, with our own scripts for the search, the relaxations and the size correction", "known_error": "As it's run here, against 9 measured levels of interstitials (all in Si or Ge), this method was 0.13 eV off on average, or 12% of the gap (28% at worst), where guessing mid-gap is 26% off. Any that it didn't find in the gap (2) count as at its edge. That missed our pass mark, since it lacked over a fifth of the levels. It gave no value for 1 more. The tests of the method as it's run here weren't blind: the calculation, and our rules for which values count, were refined after results on those cases had been seen, though nothing was fitted to them."}, "values": {"host_band_gap_eV": 2.09, "stable_charges": [2, 1, 0], "further_charges_may_be_stable": true, "transition_levels": [{"charges": "+2/+1", "above_valence_band_eV": 0.72, "below_conduction_band_eV": 1.37}, {"charges": "+1/0", "above_valence_band_eV": null, "below_conduction_band_eV": null}], "capture_of_a_carrier": {"charge_before": 2, "captures": "electron", "zero_phonon_line_eV": 1.37, "relaxation_energy_eV": 0.16, "mean_phonon_energy_meV": 40, "huang_rhys_factor": 3.9, "classical_barrier_to_nonradiative_capture_eV": 2.35, "emission_peak_if_radiative_eV": 1.21, "emission_width_at_300_K_eV": 0.23}}}, "DD-RSH-CAM": {"method": {"name": "DD-RSH-CAM supercell at one k-point, with the atoms relaxed from where r²SCAN left them after a search in PBEsol, and corrected for its size, with r²SCAN's changes of energy in a larger supercell of 128 atoms", "program": "Our DFT code, after the semilocal runs in VASP 6.6.1, with our own scripts for the search, the relaxations and the size correction", "known_error": "As it's run here, against 9 measured levels of interstitials (all in Si or Ge), this method was 0.23 eV off on average, or 20% of the gap (54% at worst), and mostly too high, where guessing mid-gap is 26% off. Any that it didn't find in the gap (2) count as at its edge. That missed our pass mark, since it lacked over a fifth of the levels. It gave no value for 1 more. The tests of the method as it's run here weren't blind: the calculation, and our rules for which values count, were refined after results on those cases had been seen, though nothing was fitted to them."}, "values": {"host_band_gap_eV": 2.23, "stable_charges": [2, 1, 0], "further_charges_may_be_stable": true, "transition_levels": [{"charges": "+2/+1", "above_valence_band_eV": 0.93, "below_conduction_band_eV": 1.3}, {"charges": "+1/0", "above_valence_band_eV": null, "below_conduction_band_eV": null}], "capture_of_a_carrier": {"charge_before": 2, "captures": "electron", "zero_phonon_line_eV": 1.3, "relaxation_energy_eV": 0.16, "mean_phonon_energy_meV": 41, "huang_rhys_factor": 3.9, "classical_barrier_to_nonradiative_capture_eV": 2.03, "emission_peak_if_radiative_eV": 1.14, "emission_width_at_300_K_eV": 0.24}}}}, "agreement": "The functionals r²SCAN, HSE06 and DD-RSH-CAM agree that this defect can turn positive (a donor level), and that it is stable at a charge of +2, +1 and 0. A level counts here however deep it is, and needn't dope the crystal. Further charges may be stable in each. The one level that can be compared is (+2/+1): r²SCAN, HSE06 and DD-RSH-CAM put it 31%, 34% and 42% of the way up their gaps, and differ by 11% of the gap. Levels that aren't settled in r²SCAN, HSE06 and DD-RSH-CAM are left out of this comparison, and may differ more. These results aren't independent: the hybrids start from r²SCAN's structures and spins, or from each other's, and try no other charge, and r²SCAN takes HSE06's band edges.", "formation_energy_from_the_elements_in_mid_gap": {"about": "The guest comes from its element at 0 K, and any atom that it replaces returns to its own, so no compound limits their chemical potentials. The Fermi level is in the middle of HSE06's gap, and each method has its own lowest charge there. The elements have r²SCAN's structures and magnetic orders in each method, but for weak moments and moves worth under 0.05 eV, and any change that r²SCAN found in a larger supercell is added in each. Unless it's noted otherwise, the r²SCAN and rev-vdW-DF2 values are VASP's, shifted by our DFT code's difference from it on single points in r²SCAN. The HSE06 value comes from the same code and supercells as its levels, with no dispersion forces. The rev-vdW-DF2 value comes from single points in VASP on r²SCAN's structures and spins, at each charge within 0.5 eV of the lowest in r²SCAN. HSE06's and rev-vdW-DF2's formation energies haven't been checked against measurements.", "r²SCAN": {"program": "VASP, shifted towards our DFT code", "charge": 1, "energy_eV": 1.22}, "HSE06": {"no_value": "It isn't settled in this method."}, "rev-vdW-DF2": {"program": "VASP, shifted towards our DFT code", "charge": 1, "energy_eV": 1.6}, "agreement": {"on_the_sign": "they agree", "spread_eV": 0.38, "spread_as_percent_of_the_mean_size": 27}}, "explaining_quantities": {"about": "These are for the first supercell, and the charges that came out stable, except those whose energy is only an estimate. Each functional relaxes from the last one's structure, and stops once it's predicted to gain under 8 meV more (16 in r²SCAN, after its first step), so distances may be a few hundredths of an Å off its own minimum, or still the last one's. One k-point can split bonds that should be equal, by as much as 6% for a soft centre in a narrow gap, and so a splitting of that size doesn't show a real distortion. A guest's move off its site may be false too. Orbitals are Kohn–Sham ones at the supercell's one k-point, which misses the band edges, and count from that functional's own valence-band top with no correction for the cell's charge, so they aren't transition levels. The nearest atoms needn't all be bonded.", "host_band_edges_on_r²SCAN's_structure_with_the_mean_potentials_aligned": {"r²SCAN": {"valence_band_top_eV": 0.0, "conduction_band_bottom_eV": 1.81}, "HSE06": {"valence_band_top_eV": -0.24, "conduction_band_bottom_eV": 1.85}}, "host_static_permittivity_in_r²SCAN_principal_values": [10.2, 10.2, 10.2], "r²SCAN": {"moments_and_shares": "within VASP's atomic spheres", "by_charge": {"+2": {"nearest_atoms_Å": {"Al": [2.63, 2.63, 2.68, 2.68], "As": [2.76, 2.83, 2.84, 2.84, 2.84, 2.85]}, "largest_move_of_a_host_atom_Å": 0.24, "the_cell's_moment_μB": 2, "moment_on_the_guest_μB": 1.44, "highest_filled_orbital": {"eV": 0.22, "percent_on_the_guest": 76}, "lowest_empty_orbital": {"eV": 0.9, "percent_on_the_guest": 80}}, "+1": {"nearest_atoms_Å": {"Al": [2.6, 2.61, 2.63, 2.63], "As": [2.84, 2.84, 2.85, 2.85, 2.85, 2.86]}, "largest_move_of_a_host_atom_Å": 0.16, "the_cell's_moment_μB": 3, "moment_on_the_guest_μB": 1.85, "highest_filled_orbital": {"eV": 0.81, "percent_on_the_guest": 77}, "lowest_empty_orbital": {"eV": 2.18, "percent_on_the_guest": 36}}}}, "HSE06": {"moments_and_shares": "Hirshfeld's and Voronoi's, in our DFT code", "by_charge": {"+2": {"nearest_atoms_Å": {"Al": [2.65, 2.65, 2.69, 2.69], "As": [2.75, 2.82, 2.82, 2.82, 2.83, 2.83]}, "largest_move_of_a_host_atom_Å": 0.25, "the_cell's_moment_μB": 2, "moment_on_the_guest_μB": 1.5, "highest_filled_orbital": {"eV": -0.11, "percent_on_the_guest": 48}, "lowest_empty_orbital": {"eV": 1.68, "percent_on_the_guest": 52}}, "+1": {"nearest_atoms_Å": {"Al": [2.61, 2.62, 2.64, 2.64], "As": [2.82, 2.83, 2.83, 2.83, 2.83, 2.84]}, "largest_move_of_a_host_atom_Å": 0.17, "the_cell's_moment_μB": 3, "moment_on_the_guest_μB": 1.94, "highest_filled_orbital": {"eV": 0.68, "percent_on_the_guest": 55}, "lowest_empty_orbital": {"eV": 2.53, "percent_on_the_guest": 6}}}}, "DD-RSH-CAM": {"moments_and_shares": "Hirshfeld's and Voronoi's, in our DFT code", "by_charge": {"+2": {"nearest_atoms_Å": {"Al": [2.66, 2.66, 2.69, 2.7], "As": [2.76, 2.82, 2.82, 2.83, 2.83, 2.84]}, "largest_move_of_a_host_atom_Å": 0.25, "the_cell's_moment_μB": 2, "moment_on_the_guest_μB": 1.55, "highest_filled_orbital": {"eV": -0.24, "percent_on_the_guest": 0}, "lowest_empty_orbital": {"eV": 2.11, "percent_on_the_guest": 43}}, "+1": {"nearest_atoms_Å": {"Al": [2.61, 2.62, 2.64, 2.64], "As": [2.82, 2.83, 2.83, 2.83, 2.84, 2.84]}, "largest_move_of_a_host_atom_Å": 0.17, "the_cell's_moment_μB": 3, "moment_on_the_guest_μB": 1.97, "highest_filled_orbital": {"eV": 0.53, "percent_on_the_guest": 53}, "lowest_empty_orbital": {"eV": 2.68, "percent_on_the_guest": 4}}}}}, "structure": {"host": {"relaxed_in": "r²SCAN", "relaxed_by": "our DFT code", "cell": {"a": 5.679}, "sites": [["Al", "4a", 0, 0, 0], ["As", "4c", 0.25, 0.25, 0.25]], "starting_structure": "a measured one from the Crystallography Open Database"}, "defect_in_r²SCAN": {"supercell_vectors_Å": [[-8.518, 0.0, 8.518], [0.0, 8.518, 8.518], [-8.518, 8.518, 0.0]], "the_16_nearest_atoms_from_the_guest_by_charge_Å": {"+2": [["Al", -1.52, 1.53, -1.51], ["Al", 1.52, 1.53, 1.52], ["Al", -1.57, -1.49, 1.57], ["Al", 1.58, -1.5, -1.57], ["As", 0.0, -2.76, 0.0], ["As", 0.02, 0.01, -2.83], ["As", -0.02, 0.01, 2.84], ["As", 2.84, 0.01, -0.02], ["As", -2.84, 0.01, 0.02], ["As", 0.0, 2.85, 0.0], ["Al", -1.44, -4.23, -1.44], ["Al", 1.44, -4.23, 1.44], ["Al", -1.44, -1.42, -4.27], ["Al", 4.27, -1.42, 1.44], ["Al", 1.44, -1.42, 4.27], ["Al", -4.27, -1.42, -1.43]], "+1": [["Al", -1.5, 1.5, -1.5], ["Al", 1.51, 1.5, 1.51], ["Al", -1.51, -1.52, 1.51], ["Al", 1.51, -1.53, -1.51], ["As", 0.0, 2.84, 0.0], ["As", -2.84, -0.01, 0.01], ["As", 0.01, -0.01, -2.85], ["As", 2.85, -0.01, -0.01], ["As", -0.01, -0.01, 2.85], ["As", 0.0, -2.86, 0.0], ["Al", 1.43, 4.25, -1.43], ["Al", -1.43, 4.25, 1.44], ["Al", 1.44, 1.42, -4.26], ["Al", -4.26, 1.42, 1.44], ["Al", -1.44, 1.42, 4.26], ["Al", 4.26, 1.42, -1.44]]}}}, "notes": {"on all the methods": ["Charges from +4 to −4 were calculated, in a supercell of 54 atoms whose images lie 12.0 Å apart. There, at one mean-value k-point, away from Γ, VASP relaxed 108 defect structures with PBEsol, and then, with r²SCAN, the best at each charge that the defect held. A relaxation stops, often at its first step in the second functional, once it is predicted to gain under 4 meV more in the first or 8 meV in the second (16 after its first step), and that gain is counted. One that runs out of steps may have up to 50 meV left. The size correction (after Kumagai and Oba) uses a static permittivity of 10.3. Of the structures in PBEsol, 60 began from random places, at charges of +4, +3, +2, +1 and 0. Where PBEsol left other forms near the best there, the lowest few were relaxed in r²SCAN too. Last, ten in PBEsol began from the best structure of a nearby charge. That stage found no clearly lower state that is counted.", "Only its likeliest places and some random ones were calculated, so a lower one may have been missed.", "A guest that takes a host atom's site, and leaves that atom between the others, can count as this defect too, but the search often misses such forms. The values aren't compared with those of the two as separate defects, which may cost less.", "Only the nearest neighbours are listed, so longer bonds may be left out.", "Every value leaves out spin–orbit coupling, which in r²SCAN narrows the host's gap by 0.09 eV (5%).", "The host was relaxed with its symmetry kept. On a coarser k-mesh that both codes took, VASP's gap with the supercell's PAW files differs from our DFT code's in HSE06 by +0.011 eV (+0.5%), and in DD-RSH-CAM by +0.055 eV (+2.5%). The conduction-band bottom is set by our DFT code's gap, so depths below it from VASP's cells would change by as much against VASP's own.", "DD-RSH-CAM's share of exact exchange comes from the electronic permittivity in r²SCAN, and wasn't made self-consistent. Fitted to the screening in the random-phase approximation on r²SCAN's bands, its inverse range is 1.19 Å⁻¹.", "The search can still miss a lower structure. In 91 settled defects of a random sample, twelve further random starting structures at each charge that they held lowered the least energy at some Fermi level by over 0.1 eV in 11, in r²SCAN's first supercell. The median of those falls was 0.4 eV (17% of the gap), and the largest 1.9 eV. Counting unstable charges too, 27 of 424 states fell by over 0.1 eV. This record's values include no such further random structures.", "To scale any error here, 0.1 eV is 4.8% of this crystal's gap in HSE06. The tests and other runs of ours that the methods' notes cite mostly used earlier builds of the programs."], "on r²SCAN": ["Aligned by the mean electrostatic potential, HSE06's valence-band top lies 0.24 eV below r²SCAN's, and its conduction-band bottom 0.05 eV above r²SCAN's, whose gap is 1.81 eV with the supercell's settings. Unless it is said below, a deep level stays put while those edges move, so its depth changes by that edge's shift.", "With r²SCAN, VASP also relaxed the states that are stable or nearly so in a larger supercell, of 128 atoms whose images lie 16.1 Å apart, and corrected them likewise. That changed their energies by −0.24 eV at +4, −0.03 eV at +3, −0.05 eV at +2 and −0.02 eV at +1. One more state was run in that cell, but at a charge of 0 in a form that isn't r²SCAN's stable one, a carrier that was held in the first cell didn't stay localised there by our test, which can be too strict, so its energy is less sure. The results include those changes, while the structures and the relaxation that follows a capture are the first cell's. Any other charge takes the change of the nearest one that was repeated. Counting from the valence-band top, the first cell alone gave (+2/+1) at 0.62 eV; (+1/0) not settled.", "The level (+1/0) isn't given: a further electron may well be held like the one before it, but this method can't show how deeply. It isn't known whether the defect can turn negative.", "At a charge of +2, with two unpaired electrons and 92% of the atoms' spin on one Ti, it has 4 Al at 2.63 to 2.68 Å and 6 As at 2.76 to 2.85 Å. At a charge of +1, with three unpaired electrons and 90% of the atoms' spin on one Ti, it has 4 Al at 2.61 Å and 6 As at 2.85 Å.", "At a charge of +4 it or the atoms near it can rearrange, but the best such structure that was found misses being stable by 0.07 eV where it comes nearest: it has 4 As at 2.45 Å.", "From its element at 0 K, whatever else that would form, it costs 1.11 eV less.", "At a charge of +2 the defect can capture an electron from the conduction-band bottom, which frees 1.44 eV. The atoms then move, by 1.3 amu^½ Å in mass-weighted distance, and give 0.14 eV to phonons, so the emission peaks at 1.30 eV. Of that relaxation, 0.03 eV is the correction for the cell's size, mostly for the ions' polarisation beyond it. The motion and its forces are only those within the cell. By the forces that set off that motion, the phonons' mean energy is 41 meV, and so the Huang–Rhys factor is 3.5. That makes the band 0.18 eV wide at half its height in the cold, and 0.22 eV at 300 K. The two states' parabolas cross 2.9 eV up, which is the classical barrier to capture without light. Any error in HSE06's gap passes into these energies. Stiff modes rule the phonons' mean energy, so the Huang–Rhys factor is a lower bound. This isn't the light of a transition within Ti's own d or f shells, which wasn't calculated. In our tests of an earlier version of this method in GaN, emission peaks were 0.15 to 0.9 eV too low, or 4 to 26% of its gap.", "Where Ti has a partly filled d or f shell, its levels are less sure, since r²SCAN misplaces such a shell.", "These further numbers aren't settled. By r²SCAN's own states, at +4, +3, +2, +1, 0, −1, −2, −3 and −4, (+1/0) lies 0.12 eV inside the conduction band.", "These numbers aren't settled, and are only for information. With the Fermi level at the valence-band top, the formation energy came out at 3.33 eV or less at a charge of 0. A bound isn't a run's energy, but that of the next charge with a weakly bound carrier added.", "With the Fermi level at the valence-band top, the formation energy is 6.05 eV at a charge of −1, 8.96 eV at −2, 12.16 eV at −3 and 15.69 eV at −4. By these runs those charges are never stable, and in a larger cell the defect may not keep them.", "The size correction reaches 3.2 eV in the first supercell, so the energy at a charge of +4 and +3 is less sure.", "The chemical potentials rest on energies at 0 K in r²SCAN, by our DFT code, of the elements, the host and any competing phases, each relaxed within its symmetry and searched for lower magnetic states in small cells. Those phases were picked from lists of known and predicted crystals by earlier calculations and learned potentials' estimates, so one may have been missed. Unmeasured cells that seem to be only the host with a little of the guest weren't counted."], "on HSE06": ["Our DFT code then relaxed the perfect cell and nine of the defect's structures in HSE06, on the same lattice. The perfect cell's atoms hardly moved. The valence-band top is the perfect cell's highest level, moved by HSE06's step from its k-point to the true top, and the gap of 2.1 eV is HSE06's by our DFT code.", "At each structure's end our DFT code searched for a lower electronic state, with the net spin free. The atoms were held in that search, so it can miss a state that is lower only once they have moved. For the states that count it found none more than 0.03 eV lower.", "With r²SCAN, VASP also relaxed the states that are stable or nearly so in a larger supercell, of 128 atoms whose images lie 16.1 Å apart, and corrected them likewise. That changed their energies by −0.24 eV at +4, −0.03 eV at +3, −0.05 eV at +2 and −0.02 eV at +1. One more state was run in that cell, but at a charge of 0 in a form that isn't r²SCAN's stable one, a carrier that was held in the first cell didn't stay localised there by our test, which can be too strict, so its energy is less sure. HSE06 wasn't run in that cell, and its energies at those charges are given the same changes. Any other charge takes the change of the nearest one that was repeated.", "As the Fermi level rises through the gap, the defect's charge goes from +2 to +1, then 0. (+2/+1) lies 0.72 eV above the valence-band top and 1.37 eV below the conduction-band bottom. (+1/0) isn't settled: at a charge of 0, a further electron may well be held like the one before it, but this method can't show by how much. It isn't known whether the defect can turn negative.", "Counting from the valence-band top, the study from r²SCAN's energies, in the same gap, has (+2/+1) at 0.65 eV; (+1/0) not settled.", "At a charge of +2, with two unpaired electrons and 75% of the atoms' spin on one Ti, it has 4 Al at 2.65 to 2.69 Å and 6 As at 2.75 to 2.83 Å. At a charge of +1, with three unpaired electrons and 65% of the atoms' spin on one Ti, it has 4 Al at 2.63 Å and 6 As at 2.83 Å.", "At a charge of +4 it can rearrange, but the best such structure that was found misses being stable by 0.45 eV where it comes nearest: it has 4 As at 2.45 Å.", "The defect's own relaxation in HSE06 gained 0.00 eV at +4, 0.00 eV at +3, 0.02 eV at +2, 0.02 eV at +1, 0.02 eV at 0, 0.00 eV at −1, 0.00 eV at −2, 0.00 eV at −3 and 0.00 eV at −4.", "At a charge of +2 the defect can capture an electron from the conduction-band bottom, which frees 1.37 eV. The atoms then move, by 1.2 amu^½ Å in mass-weighted distance, and give 0.16 eV to phonons, so the emission peaks at 1.21 eV. Of that relaxation, 0.04 eV is the correction for the cell's size, mostly for the ions' polarisation beyond it. The motion and its forces are only those within the cell. By the forces that set off that motion, the phonons' mean energy is 40 meV, and so the Huang–Rhys factor is 3.9. That makes the band 0.19 eV wide at half its height in the cold, and 0.23 eV at 300 K. The two states' parabolas cross 2.3 eV up, which is the classical barrier to capture without light. Any error in HSE06's gap passes into these energies. Stiff modes rule the phonons' mean energy, so the Huang–Rhys factor is a lower bound. This isn't the light of a transition within Ti's own d or f shells, which wasn't calculated. This hybrid's light, as it's calculated here, wasn't checked against measurement.", "Where Ti has a partly filled d or f shell, its levels are less sure, since its starting structures and spins come from semilocal functionals, and a hybrid too can misplace such a shell.", "These further numbers aren't settled. By HSE06's own states, at +4, +3, +2, +1, 0, −1, −2, −3 and −4, (+1/0) lies 0.15 eV inside the conduction band. The energy of so spread an electron depends on the cell. At its one k-point, the perfect crystal's lowest empty level lies 0.57 eV above the conduction-band bottom, and the electron gains up to 0.11 eV by exchange with itself."], "on DD-RSH-CAM": ["Our DFT code then relaxed the perfect cell and nine of the defect's structures in DD-RSH-CAM, on the same lattice. The perfect cell's atoms hardly moved. The valence-band top is the perfect cell's highest level, moved by DD-RSH-CAM's step from its k-point to the true top, and the gap of 2.2 eV is DD-RSH-CAM's by our DFT code. DD-RSH-CAM's share of exact exchange falls from 100% at short range to 12% at long range, which is the inverse of the crystal's electronic permittivity, and is half way between at 0.4 Å.", "At each structure's end our DFT code searched for a lower electronic state, with the net spin free. The atoms were held in that search, so it can miss a state that is lower only once they have moved. For the states that count it found none more than 0.03 eV lower.", "With r²SCAN, VASP also relaxed the states that are stable or nearly so in a larger supercell, of 128 atoms whose images lie 16.1 Å apart, and corrected them likewise. That changed their energies by −0.24 eV at +4, −0.03 eV at +3, −0.05 eV at +2 and −0.02 eV at +1. One more state was run in that cell, but at a charge of 0 in a form that isn't r²SCAN's stable one, a carrier that was held in the first cell didn't stay localised there by our test, which can be too strict, so its energy is less sure. DD-RSH-CAM wasn't run in that cell, and its energies at those charges are given the same changes. Any other charge takes the change of the nearest one that was repeated.", "As the Fermi level rises through the gap, the defect's charge goes from +2 to +1, then 0. (+2/+1) lies 0.93 eV above the valence-band top and 1.30 eV below the conduction-band bottom. (+1/0) isn't settled: at a charge of 0, a further electron may well be held like the one before it, but this method can't show by how much. It isn't known whether the defect can turn negative.", "Counting from the valence-band top, the study from r²SCAN's energies, in HSE06's gap of 2.1 eV, has (+2/+1) at 0.65 eV; (+1/0) not settled. That puts (+2/+1) 1.44 eV below HSE06's conduction-band bottom.", "At a charge of +2, with two unpaired electrons and 78% of the atoms' spin on one Ti, it has 4 Al at 2.66 to 2.70 Å and 6 As at 2.76 to 2.84 Å. At a charge of +1, with three unpaired electrons and 66% of the atoms' spin on one Ti, it has 4 Al at 2.63 Å and 6 As at 2.83 Å.", "At a charge of +4 it can rearrange, but the best such structure that was found misses being stable by 0.65 eV where it comes nearest: it has 4 As at 2.45 Å.", "The defect's own relaxation in DD-RSH-CAM gained 0.00 eV at +4, 0.01 eV at +3, 0.02 eV at +2, 0.02 eV at +1, 0.03 eV at 0, 0.01 eV at −1, 0.01 eV at −2, 0.01 eV at −3 and 0.01 eV at −4.", "At a charge of +2 the defect can capture an electron from the conduction-band bottom, which frees 1.30 eV. The atoms then move, by 1.2 amu^½ Å in mass-weighted distance, and give 0.16 eV to phonons, so the emission peaks at 1.14 eV. Of that relaxation, 0.04 eV is the correction for the cell's size, mostly for the ions' polarisation beyond it. The motion and its forces are only those within the cell. By the forces that set off that motion, the phonons' mean energy is 41 meV, and so the Huang–Rhys factor is 3.9. That makes the band 0.19 eV wide at half its height in the cold, and 0.24 eV at 300 K. The two states' parabolas cross 2.0 eV up, which is the classical barrier to capture without light. Any error in DD-RSH-CAM's gap passes into these energies. Stiff modes rule the phonons' mean energy, so the Huang–Rhys factor is a lower bound. This isn't the light of a transition within Ti's own d or f shells, which wasn't calculated. This hybrid's light, as it's calculated here, wasn't checked against measurement.", "Where Ti has a partly filled d or f shell, its levels are less sure, since its starting structures and spins come from semilocal functionals, and a hybrid too can misplace such a shell.", "These further numbers aren't settled. By DD-RSH-CAM's own states, at +4, +3, +2, +1, 0, −1, −2, −3 and −4, (+1/0) lies 0.06 eV inside the conduction band. The energy of so spread an electron depends on the cell. At its one k-point, the perfect crystal's lowest empty level lies 0.56 eV above the conduction-band bottom, and the electron gains up to 0.21 eV by exchange with itself."]}, "run_times": ["HSE06 single point, with a search for lower states, in our DFT code, 2 runs (54 to 55 atoms): 132 to 210 s each on 8 vCPUs (AMD EPYC).", "HSE06 relaxation, with a search for lower states, in our DFT code, 10 runs (54 to 55 atoms): 67 to 911 s each on 8 vCPUs (AMD EPYC, Intel Xeon).", "HSE06 band edges of the host in our DFT code (2 atoms): 9 s on 16 vCPUs (Intel Xeon).", "DD-RSH-CAM single point, with a search for lower states, in our DFT code, 2 runs (54 to 55 atoms): 361 to 579 s each on 8 vCPUs (Intel Xeon).", "DD-RSH-CAM relaxation, with a search for lower states, in our DFT code, 10 runs (54 to 55 atoms): 252 to 1,781 s each on 8 vCPUs (AMD EPYC, Intel Xeon).", "DD-RSH-CAM band edges of the host in our DFT code (2 atoms): 17 s on 16 vCPUs (Intel Xeon).", "HSE06 single point of a reference in our DFT code (2 atoms): 21 s on 8 vCPUs (AMD EPYC).", "r²SCAN single point, with a search for lower states, in our DFT code, 3 runs (54 to 55 atoms): 31 to 136 s each on 8 vCPUs (AMD EPYC, Intel Xeon).", "r²SCAN single point of a reference in our DFT code (2 atoms): 8 s on 8 vCPUs (AMD EPYC)."]}